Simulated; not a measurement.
{"series": "N atoms in place of O in amorphous In–Ga oxides", "what_changes": "Ga's share of the cations, and the rate of cooling where the members' names differ in it", "about": "These values are gathered from the members' own records, and the series may have further members that aren't given here. A pair of members is compared in the methods that have both. The methods disagree on it if two put it in opposite orders, each by more than any stated margin, and it's otherwise too close to tell if one is within that margin. Signs are counted likewise. A percentage is null where the mean size is within the margin. Agreement between methods doesn't show that they're right.", "quantities": [{"quantity": "the mean over sites of the level (+1/−1) from the conduction edge, in eV", "methods_and_checks": ["Plane-wave PAW DFT in our DFT code, in periodic amorphous cells of about 72 metal atoms that a learned potential quenched and r²SCAN relaxed. r²SCAN found the structures, and the hybrids are single points there. DD-PBE0 has 1/ε∞ of exact exchange, and HISS is a double range-separated hybrid. Each site is an O that was chosen at random, apart from its cell's others. \"HSE06, relaxed\" is no single point, but has each structure converged again in HSE06. At each charge DFT relaxed starting structures about the site. Where a first round of those gave a form of the wanted sort, with an even number of electrons, a learned potential proposed more. The lowest form of that sort was taken, which needn't be the lowest in the cell. Where hops were searched, it then settled, step by step, into any lower minimum that it reaches with its charge kept, either over less than 0.2 eV or, if that minimum is no hop away, by a way no higher than its lowest hop. The film wasn't annealed about it. At −1 it's the ion N³⁻ at the chosen O's site, or within 2.5 Å of it. At 0 that N has one hole, and at +1 it's bonded to a neighbouring O, wherever the two then lie. A lone N with two holes, or one that is bonded to several O, wasn't searched. A single hole counts as trapped if two atoms have at least 0.45 of its spin in r²SCAN, by Hirshfeld's moments. r²SCAN tends to spread a hole, and to distort the film too little about it. It may find none where a hybrid would, and the hybrids' single points may bind one too weakly. That, or a missed form, would make the correlation energy U too low. A formation energy has the Fermi level at the same method's conduction edge, counts N from ½N₂ and O from ½O₂ at rest, and has Kumagai and Oba's correction for a charge's images. A level (q/q′) is the Fermi level at which those charges' lowest forms tie. Unless they say otherwise, levels are counted from the same method's conduction edge in the perfect cell, with its atoms at rest, so a positive one is in the band. The valence edge is that cell's highest filled level, and a level under it means that the holes would rather be in the band. Two charges' forms may lie at different places, and what is calculated from both then includes the energy of that move. A site that has no such form, as one that traps nothing, has no value. Two sites that lead to one form count once. The methods share their sites, so they can agree on a difference that is only the sites' scatter. At 30 sites of ten such defects in three compositions, r²SCAN's search was repeated with up to twice the starts and other random shakes. Of their 55 forms, 51 kept their energy within 0.05 eV. The other four differed by 0.3 to 0.5 eV (20 to 35% of r²SCAN's mean gap), two each way, so a search can miss a lower form. In cells four times as large, relaxed again in r²SCAN at the lower cutoff and with no new search, 55 formation energies moved by 0.13 eV, and 39 levels by 0.12 (root mean squares; both about 9% of that gap). Those of charged added O, of two holes and of two trapped electrons moved by up to 0.5. At the same structures, 16 r²SCAN levels differed in VASP by 0.04 eV, and 47 formation energies by 0.08 (root mean squares; 3 and 6% of that gap). From each method's conduction edge, 27 two-electron levels of added O, and of N, F or Cl in an O's place, lay on average 0.60 eV higher in r²SCAN than in the RPA with G₀W₀'s edge, and 0.42 higher in HSE06 (20 and 14% of G₀W₀'s gap). DD-PBE0's and HISS's differed from the RPA's by 2 and 4% of it (root mean squares). No energy or level of this defect in an amorphous film was compared with a measurement, so those and their trends with composition are unchecked. In crystals, the enthalpies of making Zn₃N₂, GaN and InN from their metals' oxides and N₂, with O₂ given off, were compared with measured ones, at 298 K and with r²SCAN's harmonic modes. HSE06's were 8% too low (0.39 eV for each N; a root mean square), which misses our bar of 0.2 eV, DD-PBE0's 8%, r²SCAN's 6% and HISS's 3%. HSE06's changes between metals were off by 22% of the measured changes, within our bar of 50%. In crystalline ZnO, the (0/−1) level's depth under the conduction edge was compared with a measured optical threshold. HSE06's was 45% too shallow (0.95 eV), which misses our bar of 0.3 eV, r²SCAN's 72%, DD-PBE0's 30% and HISS's 27%, though a threshold can overstate a level's depth. There HSE06 puts most of the neutral form's hole on N, as is observed. The level's change between oxides is unchecked. HSE06's gap of amorphous InGaZnO₄ is 21% under measured ones, and DD-PBE0's and HISS's are 8 to 9% over."], "members": [{"member": "In:Ga:Zn = 1:0:0, cooled at 30 K/ps", "note": "Over 13 of 14 sites, with a standard error of about 0.07.", "r²SCAN": -0.15, "HSE06": -0.29, "DD-PBE0": -0.56, "HISS": -0.73, "HSE06, relaxed": -0.32}, {"member": "In:Ga:Zn = 3:1:0, cooled at 10 K/ps", "note": "Over 16 of 16 sites, with a standard error of about 0.06.", "r²SCAN": -0.34, "HSE06": -0.47, "DD-PBE0": -0.79, "HISS": -0.88, "HSE06, relaxed": -0.5}, {"member": "In:Ga:Zn = 2:1:0, cooled at 10 K/ps", "note": "Over 15 of 16 sites, with a standard error of about 0.07.", "r²SCAN": -0.38, "HSE06": -0.53, "DD-PBE0": -0.87, "HISS": -0.96, "HSE06, relaxed": -0.57}, {"member": "In:Ga:Zn = 1:1:0, cooled at 10 K/ps", "note": "Over 16 of 16 sites, with a standard error of about 0.09.", "r²SCAN": -0.58, "HSE06": -0.73, "DD-PBE0": -1.13, "HSE06, relaxed": -0.77}, {"member": "In:Ga:Zn = 1:2:0, cooled at 10 K/ps", "note": "Over 15 of 16 sites, with a standard error of about 0.05.", "r²SCAN": -0.87, "HSE06": -1.05, "DD-PBE0": -1.49, "HISS": -1.47, "HSE06, relaxed": -1.07}, {"member": "In:Ga:Zn = 1:5:0, cooled at 10 K/ps", "note": "Over 16 of 16 sites, with a standard error of about 0.09.", "r²SCAN": -1.0, "HSE06": -1.21, "DD-PBE0": -1.72, "HISS": -1.65, "HSE06, relaxed": -1.23}, {"member": "In:Ga:Zn = 0:1:0, cooled at 10 K/ps", "note": "Over 16 of 16 sites, with a standard error of about 0.06.", "r²SCAN": -1.34, "HSE06": -1.57, "DD-PBE0": -2.12, "HISS": -2.02, "HSE06, relaxed": -1.59}]}, {"quantity": "the mean over sites of the level (+1/0) from the conduction edge, in eV", "methods_and_checks": ["Plane-wave PAW DFT in our DFT code, in periodic amorphous cells of about 72 metal atoms that a learned potential quenched and r²SCAN relaxed. r²SCAN found the structures, and the hybrids are single points there. DD-PBE0 has 1/ε∞ of exact exchange, and HISS is a double range-separated hybrid. Each site is an O that was chosen at random, apart from its cell's others. \"HSE06, relaxed\" is no single point, but has each structure converged again in HSE06. At each charge DFT relaxed starting structures about the site. Where a first round of those gave a form of the wanted sort, with an even number of electrons, a learned potential proposed more. The lowest form of that sort was taken, which needn't be the lowest in the cell. Where hops were searched, it then settled, step by step, into any lower minimum that it reaches with its charge kept, either over less than 0.2 eV or, if that minimum is no hop away, by a way no higher than its lowest hop. The film wasn't annealed about it. At −1 it's the ion N³⁻ at the chosen O's site, or within 2.5 Å of it. At 0 that N has one hole, and at +1 it's bonded to a neighbouring O, wherever the two then lie. A lone N with two holes, or one that is bonded to several O, wasn't searched. A single hole counts as trapped if two atoms have at least 0.45 of its spin in r²SCAN, by Hirshfeld's moments. r²SCAN tends to spread a hole, and to distort the film too little about it. It may find none where a hybrid would, and the hybrids' single points may bind one too weakly. That, or a missed form, would make the correlation energy U too low. A formation energy has the Fermi level at the same method's conduction edge, counts N from ½N₂ and O from ½O₂ at rest, and has Kumagai and Oba's correction for a charge's images. A level (q/q′) is the Fermi level at which those charges' lowest forms tie. Unless they say otherwise, levels are counted from the same method's conduction edge in the perfect cell, with its atoms at rest, so a positive one is in the band. The valence edge is that cell's highest filled level, and a level under it means that the holes would rather be in the band. Two charges' forms may lie at different places, and what is calculated from both then includes the energy of that move. A site that has no such form, as one that traps nothing, has no value. Two sites that lead to one form count once. The methods share their sites, so they can agree on a difference that is only the sites' scatter. At 30 sites of ten such defects in three compositions, r²SCAN's search was repeated with up to twice the starts and other random shakes. Of their 55 forms, 51 kept their energy within 0.05 eV. The other four differed by 0.3 to 0.5 eV (20 to 35% of r²SCAN's mean gap), two each way, so a search can miss a lower form. In cells four times as large, relaxed again in r²SCAN at the lower cutoff and with no new search, 55 formation energies moved by 0.13 eV, and 39 levels by 0.12 (root mean squares; both about 9% of that gap). Those of charged added O, of two holes and of two trapped electrons moved by up to 0.5. At the same structures, 16 r²SCAN levels differed in VASP by 0.04 eV, and 47 formation energies by 0.08 (root mean squares; 3 and 6% of that gap). From each method's conduction edge, 27 two-electron levels of added O, and of N, F or Cl in an O's place, lay on average 0.60 eV higher in r²SCAN than in the RPA with G₀W₀'s edge, and 0.42 higher in HSE06 (20 and 14% of G₀W₀'s gap). DD-PBE0's and HISS's differed from the RPA's by 2 and 4% of it (root mean squares). No energy or level of this defect in an amorphous film was compared with a measurement, so those and their trends with composition are unchecked. In crystals, the enthalpies of making Zn₃N₂, GaN and InN from their metals' oxides and N₂, with O₂ given off, were compared with measured ones, at 298 K and with r²SCAN's harmonic modes. HSE06's were 8% too low (0.39 eV for each N; a root mean square), which misses our bar of 0.2 eV, DD-PBE0's 8%, r²SCAN's 6% and HISS's 3%. HSE06's changes between metals were off by 22% of the measured changes, within our bar of 50%. In crystalline ZnO, the (0/−1) level's depth under the conduction edge was compared with a measured optical threshold. HSE06's was 45% too shallow (0.95 eV), which misses our bar of 0.3 eV, r²SCAN's 72%, DD-PBE0's 30% and HISS's 27%, though a threshold can overstate a level's depth. There HSE06 puts most of the neutral form's hole on N, as is observed. The level's change between oxides is unchecked. HSE06's gap of amorphous InGaZnO₄ is 21% under measured ones, and DD-PBE0's and HISS's are 8 to 9% over."], "members": [{"member": "In:Ga:Zn = 1:0:0, cooled at 30 K/ps", "note": "Over 13 of 14 sites, with a standard error of about 0.11.", "r²SCAN": -0.15, "HSE06": -0.16, "DD-PBE0": -0.44, "HISS": -0.75, "HSE06, relaxed": -0.19}, {"member": "In:Ga:Zn = 3:1:0, cooled at 10 K/ps", "note": "Over 15 of 16 sites, with a standard error of about 0.08.", "r²SCAN": -0.29, "HSE06": -0.27, "DD-PBE0": -0.6, "HISS": -0.81, "HSE06, relaxed": -0.3}, {"member": "In:Ga:Zn = 2:1:0, cooled at 10 K/ps", "note": "Over 14 of 16 sites, with a standard error of about 0.13.", "r²SCAN": -0.53, "HSE06": -0.55, "DD-PBE0": -0.9, "HSE06, relaxed": -0.57}, {"member": "In:Ga:Zn = 1:1:0, cooled at 10 K/ps", "note": "Over 16 of 16 sites, with a standard error of about 0.14.", "r²SCAN": -0.58, "HSE06": -0.61, "DD-PBE0": -1.04, "HISS": -1.16, "HSE06, relaxed": -0.65}, {"member": "In:Ga:Zn = 1:2:0, cooled at 10 K/ps", "note": "Over 16 of 16 sites, with a standard error of about 0.12.", "r²SCAN": -0.89, "HSE06": -0.94, "DD-PBE0": -1.41, "HISS": -1.48, "HSE06, relaxed": -0.95}, {"member": "In:Ga:Zn = 1:5:0, cooled at 10 K/ps", "note": "Over 16 of 16 sites, with a standard error of about 0.11.", "r²SCAN": -1.19, "HSE06": -1.28, "DD-PBE0": -1.84, "HISS": -1.88, "HSE06, relaxed": -1.3}, {"member": "In:Ga:Zn = 0:1:0, cooled at 10 K/ps", "note": "Over 16 of 16 sites, with a standard error of about 0.13.", "r²SCAN": -1.5, "HSE06": -1.6, "DD-PBE0": -2.2, "HISS": -2.18, "HSE06, relaxed": -1.62}]}, {"quantity": "the mean over sites of the level (0/−1) from the conduction edge, in eV", "methods_and_checks": ["Plane-wave PAW DFT in our DFT code, in periodic amorphous cells of about 72 metal atoms that a learned potential quenched and r²SCAN relaxed. r²SCAN found the structures, and the hybrids are single points there. DD-PBE0 has 1/ε∞ of exact exchange, and HISS is a double range-separated hybrid. Each site is an O that was chosen at random, apart from its cell's others. \"HSE06, relaxed\" is no single point, but has each structure converged again in HSE06. At each charge DFT relaxed starting structures about the site. Where a first round of those gave a form of the wanted sort, with an even number of electrons, a learned potential proposed more. The lowest form of that sort was taken, which needn't be the lowest in the cell. Where hops were searched, it then settled, step by step, into any lower minimum that it reaches with its charge kept, either over less than 0.2 eV or, if that minimum is no hop away, by a way no higher than its lowest hop. The film wasn't annealed about it. At −1 it's the ion N³⁻ at the chosen O's site, or within 2.5 Å of it. At 0 that N has one hole, and at +1 it's bonded to a neighbouring O, wherever the two then lie. A lone N with two holes, or one that is bonded to several O, wasn't searched. A single hole counts as trapped if two atoms have at least 0.45 of its spin in r²SCAN, by Hirshfeld's moments. r²SCAN tends to spread a hole, and to distort the film too little about it. It may find none where a hybrid would, and the hybrids' single points may bind one too weakly. That, or a missed form, would make the correlation energy U too low. A formation energy has the Fermi level at the same method's conduction edge, counts N from ½N₂ and O from ½O₂ at rest, and has Kumagai and Oba's correction for a charge's images. A level (q/q′) is the Fermi level at which those charges' lowest forms tie. Unless they say otherwise, levels are counted from the same method's conduction edge in the perfect cell, with its atoms at rest, so a positive one is in the band. The valence edge is that cell's highest filled level, and a level under it means that the holes would rather be in the band. Two charges' forms may lie at different places, and what is calculated from both then includes the energy of that move. A site that has no such form, as one that traps nothing, has no value. Two sites that lead to one form count once. The methods share their sites, so they can agree on a difference that is only the sites' scatter. At 30 sites of ten such defects in three compositions, r²SCAN's search was repeated with up to twice the starts and other random shakes. Of their 55 forms, 51 kept their energy within 0.05 eV. The other four differed by 0.3 to 0.5 eV (20 to 35% of r²SCAN's mean gap), two each way, so a search can miss a lower form. In cells four times as large, relaxed again in r²SCAN at the lower cutoff and with no new search, 55 formation energies moved by 0.13 eV, and 39 levels by 0.12 (root mean squares; both about 9% of that gap). Those of charged added O, of two holes and of two trapped electrons moved by up to 0.5. At the same structures, 16 r²SCAN levels differed in VASP by 0.04 eV, and 47 formation energies by 0.08 (root mean squares; 3 and 6% of that gap). From each method's conduction edge, 27 two-electron levels of added O, and of N, F or Cl in an O's place, lay on average 0.60 eV higher in r²SCAN than in the RPA with G₀W₀'s edge, and 0.42 higher in HSE06 (20 and 14% of G₀W₀'s gap). DD-PBE0's and HISS's differed from the RPA's by 2 and 4% of it (root mean squares). No energy or level of this defect in an amorphous film was compared with a measurement, so those and their trends with composition are unchecked. In crystals, the enthalpies of making Zn₃N₂, GaN and InN from their metals' oxides and N₂, with O₂ given off, were compared with measured ones, at 298 K and with r²SCAN's harmonic modes. HSE06's were 8% too low (0.39 eV for each N; a root mean square), which misses our bar of 0.2 eV, DD-PBE0's 8%, r²SCAN's 6% and HISS's 3%. HSE06's changes between metals were off by 22% of the measured changes, within our bar of 50%. In crystalline ZnO, the (0/−1) level's depth under the conduction edge was compared with a measured optical threshold. HSE06's was 45% too shallow (0.95 eV), which misses our bar of 0.3 eV, r²SCAN's 72%, DD-PBE0's 30% and HISS's 27%, though a threshold can overstate a level's depth. There HSE06 puts most of the neutral form's hole on N, as is observed. The level's change between oxides is unchecked. HSE06's gap of amorphous InGaZnO₄ is 21% under measured ones, and DD-PBE0's and HISS's are 8 to 9% over."], "members": [{"member": "In:Ga:Zn = 1:0:0, cooled at 30 K/ps", "note": "Over 12 of 14 sites, with a standard error of about 0.12.", "r²SCAN": -0.08, "HSE06": -0.34, "DD-PBE0": -0.62, "HISS": -0.64, "HSE06, relaxed": -0.39}, {"member": "In:Ga:Zn = 3:1:0, cooled at 10 K/ps", "note": "Over 15 of 16 sites, with a standard error of about 0.10.", "r²SCAN": -0.37, "HSE06": -0.65, "DD-PBE0": -0.96, "HISS": -0.95, "HSE06, relaxed": -0.68}, {"member": "In:Ga:Zn = 2:1:0, cooled at 10 K/ps", "note": "Over 13 of 16 sites, with a standard error of about 0.08.", "r²SCAN": -0.3, "HSE06": -0.56, "DD-PBE0": -0.89, "HISS": -0.86, "HSE06, relaxed": -0.62}, {"member": "In:Ga:Zn = 1:1:0, cooled at 10 K/ps", "note": "Over 16 of 16 sites, with a standard error of about 0.09.", "r²SCAN": -0.59, "HSE06": -0.85, "DD-PBE0": -1.22, "HISS": -1.08, "HSE06, relaxed": -0.89}, {"member": "In:Ga:Zn = 1:2:0, cooled at 10 K/ps", "note": "Over 15 of 16 sites, with a standard error of about 0.16.", "r²SCAN": -0.84, "HSE06": -1.15, "DD-PBE0": -1.57, "HISS": -1.44, "HSE06, relaxed": -1.19}, {"member": "In:Ga:Zn = 1:5:0, cooled at 10 K/ps", "note": "Over 16 of 16 sites, with a standard error of about 0.11.", "r²SCAN": -0.81, "HSE06": -1.14, "DD-PBE0": -1.6, "HISS": -1.42, "HSE06, relaxed": -1.17}, {"member": "In:Ga:Zn = 0:1:0, cooled at 10 K/ps", "note": "Over 16 of 16 sites, with a standard error of about 0.05.", "r²SCAN": -1.18, "HSE06": -1.54, "DD-PBE0": -2.05, "HISS": -1.86, "HSE06, relaxed": -1.56}], "agreement": {"margin": 0.22, "all methods": {"on_each_member's_sign": {"agree": 6, "disagree": 0, "too_close_to_tell": 1}, "on_each_pair's_order": {"agree": 15, "disagree": 0, "too_close_to_tell": 6}}, "HSE06 against r²SCAN": {"on_each_member's_sign": {"agree": 6, "disagree": 0, "too_close_to_tell": 1}, "on_each_pair's_order": {"agree": 16, "disagree": 0, "too_close_to_tell": 5}, "mean_difference": -0.294, "mean_absolute_difference_as_percent_of_the_mean_size": 49.4, "mean_absolute_difference_in_changes_between_members_as_percent_of_their_mean_size": 10.2}, "DD-PBE0 against r²SCAN": {"on_each_member's_sign": {"agree": 6, "disagree": 0, "too_close_to_tell": 1}, "on_each_pair's_order": {"agree": 16, "disagree": 0, "too_close_to_tell": 5}, "mean_difference": -0.677, "mean_absolute_difference_as_percent_of_the_mean_size": 113.7, "mean_absolute_difference_in_changes_between_members_as_percent_of_their_mean_size": 31.7}, "HISS against r²SCAN": {"on_each_member's_sign": {"agree": 6, "disagree": 0, "too_close_to_tell": 1}, "on_each_pair's_order": {"agree": 15, "disagree": 0, "too_close_to_tell": 6}, "mean_difference": -0.583, "mean_absolute_difference_as_percent_of_the_mean_size": 97.8, "mean_absolute_difference_in_changes_between_members_as_percent_of_their_mean_size": 14.7}, "HSE06, relaxed against r²SCAN": {"on_each_member's_sign": {"agree": 6, "disagree": 0, "too_close_to_tell": 1}, "on_each_pair's_order": {"agree": 16, "disagree": 0, "too_close_to_tell": 5}, "mean_difference": -0.333, "mean_absolute_difference_as_percent_of_the_mean_size": 55.9, "mean_absolute_difference_in_changes_between_members_as_percent_of_their_mean_size": 7.9}}}, {"quantity": "the mean over sites of the level (+1/−1) over the valence edge, in eV", "methods_and_checks": ["Plane-wave PAW DFT in our DFT code, in periodic amorphous cells of about 72 metal atoms that a learned potential quenched and r²SCAN relaxed. r²SCAN found the structures, and the hybrids are single points there. DD-PBE0 has 1/ε∞ of exact exchange, and HISS is a double range-separated hybrid. Each site is an O that was chosen at random, apart from its cell's others. \"HSE06, relaxed\" is no single point, but has each structure converged again in HSE06. At each charge DFT relaxed starting structures about the site. Where a first round of those gave a form of the wanted sort, with an even number of electrons, a learned potential proposed more. The lowest form of that sort was taken, which needn't be the lowest in the cell. Where hops were searched, it then settled, step by step, into any lower minimum that it reaches with its charge kept, either over less than 0.2 eV or, if that minimum is no hop away, by a way no higher than its lowest hop. The film wasn't annealed about it. At −1 it's the ion N³⁻ at the chosen O's site, or within 2.5 Å of it. At 0 that N has one hole, and at +1 it's bonded to a neighbouring O, wherever the two then lie. A lone N with two holes, or one that is bonded to several O, wasn't searched. A single hole counts as trapped if two atoms have at least 0.45 of its spin in r²SCAN, by Hirshfeld's moments. r²SCAN tends to spread a hole, and to distort the film too little about it. It may find none where a hybrid would, and the hybrids' single points may bind one too weakly. That, or a missed form, would make the correlation energy U too low. A formation energy has the Fermi level at the same method's conduction edge, counts N from ½N₂ and O from ½O₂ at rest, and has Kumagai and Oba's correction for a charge's images. A level (q/q′) is the Fermi level at which those charges' lowest forms tie. Unless they say otherwise, levels are counted from the same method's conduction edge in the perfect cell, with its atoms at rest, so a positive one is in the band. The valence edge is that cell's highest filled level, and a level under it means that the holes would rather be in the band. Two charges' forms may lie at different places, and what is calculated from both then includes the energy of that move. A site that has no such form, as one that traps nothing, has no value. Two sites that lead to one form count once. The methods share their sites, so they can agree on a difference that is only the sites' scatter. At 30 sites of ten such defects in three compositions, r²SCAN's search was repeated with up to twice the starts and other random shakes. Of their 55 forms, 51 kept their energy within 0.05 eV. The other four differed by 0.3 to 0.5 eV (20 to 35% of r²SCAN's mean gap), two each way, so a search can miss a lower form. In cells four times as large, relaxed again in r²SCAN at the lower cutoff and with no new search, 55 formation energies moved by 0.13 eV, and 39 levels by 0.12 (root mean squares; both about 9% of that gap). Those of charged added O, of two holes and of two trapped electrons moved by up to 0.5. At the same structures, 16 r²SCAN levels differed in VASP by 0.04 eV, and 47 formation energies by 0.08 (root mean squares; 3 and 6% of that gap). From each method's conduction edge, 27 two-electron levels of added O, and of N, F or Cl in an O's place, lay on average 0.60 eV higher in r²SCAN than in the RPA with G₀W₀'s edge, and 0.42 higher in HSE06 (20 and 14% of G₀W₀'s gap). DD-PBE0's and HISS's differed from the RPA's by 2 and 4% of it (root mean squares). No energy or level of this defect in an amorphous film was compared with a measurement, so those and their trends with composition are unchecked. In crystals, the enthalpies of making Zn₃N₂, GaN and InN from their metals' oxides and N₂, with O₂ given off, were compared with measured ones, at 298 K and with r²SCAN's harmonic modes. HSE06's were 8% too low (0.39 eV for each N; a root mean square), which misses our bar of 0.2 eV, DD-PBE0's 8%, r²SCAN's 6% and HISS's 3%. HSE06's changes between metals were off by 22% of the measured changes, within our bar of 50%. In crystalline ZnO, the (0/−1) level's depth under the conduction edge was compared with a measured optical threshold. HSE06's was 45% too shallow (0.95 eV), which misses our bar of 0.3 eV, r²SCAN's 72%, DD-PBE0's 30% and HISS's 27%, though a threshold can overstate a level's depth. There HSE06 puts most of the neutral form's hole on N, as is observed. The level's change between oxides is unchecked. HSE06's gap of amorphous InGaZnO₄ is 21% under measured ones, and DD-PBE0's and HISS's are 8 to 9% over."], "members": [{"member": "In:Ga:Zn = 1:0:0, cooled at 30 K/ps", "note": "Over 13 of 14 sites, with a standard error of about 0.07.", "r²SCAN": 0.9, "HSE06": 1.72, "DD-PBE0": 2.06, "HISS": 2.21, "HSE06, relaxed": 1.76}, {"member": "In:Ga:Zn = 3:1:0, cooled at 10 K/ps", "note": "Over 16 of 16 sites, with a standard error of about 0.06.", "r²SCAN": 0.95, "HSE06": 1.81, "DD-PBE0": 2.22, "HISS": 2.33, "HSE06, relaxed": 1.82}, {"member": "In:Ga:Zn = 2:1:0, cooled at 10 K/ps", "note": "Over 15 of 16 sites, with a standard error of about 0.06.", "r²SCAN": 1.07, "HSE06": 1.93, "DD-PBE0": 2.36, "HISS": 2.45, "HSE06, relaxed": 1.94}, {"member": "In:Ga:Zn = 1:1:0, cooled at 10 K/ps", "note": "Over 16 of 16 sites, with a standard error of about 0.09.", "r²SCAN": 1.03, "HSE06": 1.92, "DD-PBE0": 2.46, "HISS": 2.51, "HSE06, relaxed": 1.94}, {"member": "In:Ga:Zn = 1:2:0, cooled at 10 K/ps", "note": "Over 15 of 16 sites, with a standard error of about 0.06.", "r²SCAN": 0.97, "HSE06": 1.86, "DD-PBE0": 2.45, "HISS": 2.43, "HSE06, relaxed": 1.89}, {"member": "In:Ga:Zn = 1:5:0, cooled at 10 K/ps", "note": "Over 16 of 16 sites, with a standard error of about 0.08.", "r²SCAN": 1.03, "HSE06": 1.94, "DD-PBE0": 2.62, "HISS": 2.51, "HSE06, relaxed": 1.95}, {"member": "In:Ga:Zn = 0:1:0, cooled at 10 K/ps", "note": "Over 16 of 16 sites, with a standard error of about 0.07.", "r²SCAN": 1.05, "HSE06": 1.98, "DD-PBE0": 2.73, "HISS": 2.59, "HSE06, relaxed": 1.99}], "agreement": {"margin": 0.13, "all methods": {"on_each_member's_sign": {"agree": 7, "disagree": 0}, "on_each_pair's_order": {"agree": 2, "disagree": 0, "too_close_to_tell": 19}}, "HSE06 against r²SCAN": {"on_each_member's_sign": {"agree": 7, "disagree": 0}, "on_each_pair's_order": {"agree": 2, "disagree": 0, "too_close_to_tell": 19}, "mean_difference": 0.88, "mean_absolute_difference_as_percent_of_the_mean_size": 88.0, "mean_absolute_difference_in_changes_between_members_as_percent_of_their_mean_size": null}, "DD-PBE0 against r²SCAN": {"on_each_member's_sign": {"agree": 7, "disagree": 0}, "on_each_pair's_order": {"agree": 2, "disagree": 0, "too_close_to_tell": 19}, "mean_difference": 1.41, "mean_absolute_difference_as_percent_of_the_mean_size": 141.4, "mean_absolute_difference_in_changes_between_members_as_percent_of_their_mean_size": null}, "HISS against r²SCAN": {"on_each_member's_sign": {"agree": 7, "disagree": 0}, "on_each_pair's_order": {"agree": 2, "disagree": 0, "too_close_to_tell": 19}, "mean_difference": 1.43, "mean_absolute_difference_as_percent_of_the_mean_size": 143.3, "mean_absolute_difference_in_changes_between_members_as_percent_of_their_mean_size": null}, "HSE06, relaxed against r²SCAN": {"on_each_member's_sign": {"agree": 7, "disagree": 0}, "on_each_pair's_order": {"agree": 2, "disagree": 0, "too_close_to_tell": 19}, "mean_difference": 0.899, "mean_absolute_difference_as_percent_of_the_mean_size": 89.9, "mean_absolute_difference_in_changes_between_members_as_percent_of_their_mean_size": null}}}, {"quantity": "the mean over sites of the level (+1/0) over the valence edge, in eV", "methods_and_checks": ["Plane-wave PAW DFT in our DFT code, in periodic amorphous cells of about 72 metal atoms that a learned potential quenched and r²SCAN relaxed. r²SCAN found the structures, and the hybrids are single points there. DD-PBE0 has 1/ε∞ of exact exchange, and HISS is a double range-separated hybrid. Each site is an O that was chosen at random, apart from its cell's others. \"HSE06, relaxed\" is no single point, but has each structure converged again in HSE06. At each charge DFT relaxed starting structures about the site. Where a first round of those gave a form of the wanted sort, with an even number of electrons, a learned potential proposed more. The lowest form of that sort was taken, which needn't be the lowest in the cell. Where hops were searched, it then settled, step by step, into any lower minimum that it reaches with its charge kept, either over less than 0.2 eV or, if that minimum is no hop away, by a way no higher than its lowest hop. The film wasn't annealed about it. At −1 it's the ion N³⁻ at the chosen O's site, or within 2.5 Å of it. At 0 that N has one hole, and at +1 it's bonded to a neighbouring O, wherever the two then lie. A lone N with two holes, or one that is bonded to several O, wasn't searched. A single hole counts as trapped if two atoms have at least 0.45 of its spin in r²SCAN, by Hirshfeld's moments. r²SCAN tends to spread a hole, and to distort the film too little about it. It may find none where a hybrid would, and the hybrids' single points may bind one too weakly. That, or a missed form, would make the correlation energy U too low. A formation energy has the Fermi level at the same method's conduction edge, counts N from ½N₂ and O from ½O₂ at rest, and has Kumagai and Oba's correction for a charge's images. A level (q/q′) is the Fermi level at which those charges' lowest forms tie. Unless they say otherwise, levels are counted from the same method's conduction edge in the perfect cell, with its atoms at rest, so a positive one is in the band. The valence edge is that cell's highest filled level, and a level under it means that the holes would rather be in the band. Two charges' forms may lie at different places, and what is calculated from both then includes the energy of that move. A site that has no such form, as one that traps nothing, has no value. Two sites that lead to one form count once. The methods share their sites, so they can agree on a difference that is only the sites' scatter. At 30 sites of ten such defects in three compositions, r²SCAN's search was repeated with up to twice the starts and other random shakes. Of their 55 forms, 51 kept their energy within 0.05 eV. The other four differed by 0.3 to 0.5 eV (20 to 35% of r²SCAN's mean gap), two each way, so a search can miss a lower form. In cells four times as large, relaxed again in r²SCAN at the lower cutoff and with no new search, 55 formation energies moved by 0.13 eV, and 39 levels by 0.12 (root mean squares; both about 9% of that gap). Those of charged added O, of two holes and of two trapped electrons moved by up to 0.5. At the same structures, 16 r²SCAN levels differed in VASP by 0.04 eV, and 47 formation energies by 0.08 (root mean squares; 3 and 6% of that gap). From each method's conduction edge, 27 two-electron levels of added O, and of N, F or Cl in an O's place, lay on average 0.60 eV higher in r²SCAN than in the RPA with G₀W₀'s edge, and 0.42 higher in HSE06 (20 and 14% of G₀W₀'s gap). DD-PBE0's and HISS's differed from the RPA's by 2 and 4% of it (root mean squares). No energy or level of this defect in an amorphous film was compared with a measurement, so those and their trends with composition are unchecked. In crystals, the enthalpies of making Zn₃N₂, GaN and InN from their metals' oxides and N₂, with O₂ given off, were compared with measured ones, at 298 K and with r²SCAN's harmonic modes. HSE06's were 8% too low (0.39 eV for each N; a root mean square), which misses our bar of 0.2 eV, DD-PBE0's 8%, r²SCAN's 6% and HISS's 3%. HSE06's changes between metals were off by 22% of the measured changes, within our bar of 50%. In crystalline ZnO, the (0/−1) level's depth under the conduction edge was compared with a measured optical threshold. HSE06's was 45% too shallow (0.95 eV), which misses our bar of 0.3 eV, r²SCAN's 72%, DD-PBE0's 30% and HISS's 27%, though a threshold can overstate a level's depth. There HSE06 puts most of the neutral form's hole on N, as is observed. The level's change between oxides is unchecked. HSE06's gap of amorphous InGaZnO₄ is 21% under measured ones, and DD-PBE0's and HISS's are 8 to 9% over."], "members": [{"member": "In:Ga:Zn = 1:0:0, cooled at 30 K/ps", "note": "Over 13 of 14 sites, with a standard error of about 0.12.", "r²SCAN": 0.91, "HSE06": 1.85, "DD-PBE0": 2.19, "HISS": 2.19, "HSE06, relaxed": 1.91}, {"member": "In:Ga:Zn = 3:1:0, cooled at 10 K/ps", "note": "Over 15 of 16 sites, with a standard error of about 0.09.", "r²SCAN": 1.01, "HSE06": 2.01, "DD-PBE0": 2.41, "HISS": 2.41, "HSE06, relaxed": 2.03}, {"member": "In:Ga:Zn = 2:1:0, cooled at 10 K/ps", "note": "Over 14 of 16 sites, with a standard error of about 0.12.", "r²SCAN": 0.92, "HSE06": 1.9, "DD-PBE0": 2.33, "HISS": 2.28, "HSE06, relaxed": 1.93}, {"member": "In:Ga:Zn = 1:1:0, cooled at 10 K/ps", "note": "Over 16 of 16 sites, with a standard error of about 0.15.", "r²SCAN": 1.03, "HSE06": 2.04, "DD-PBE0": 2.56, "HISS": 2.47, "HSE06, relaxed": 2.07}, {"member": "In:Ga:Zn = 1:2:0, cooled at 10 K/ps", "note": "Over 16 of 16 sites, with a standard error of about 0.13.", "r²SCAN": 0.96, "HSE06": 1.98, "DD-PBE0": 2.54, "HISS": 2.41, "HSE06, relaxed": 2.02}, {"member": "In:Ga:Zn = 1:5:0, cooled at 10 K/ps", "note": "Over 16 of 16 sites, with a standard error of about 0.10.", "r²SCAN": 0.84, "HSE06": 1.86, "DD-PBE0": 2.5, "HISS": 2.28, "HSE06, relaxed": 1.88}, {"member": "In:Ga:Zn = 0:1:0, cooled at 10 K/ps", "note": "Over 16 of 16 sites, with a standard error of about 0.13.", "r²SCAN": 0.89, "HSE06": 1.95, "DD-PBE0": 2.65, "HISS": 2.42, "HSE06, relaxed": 1.96}], "agreement": {"margin": 0.21, "all methods": {"on_each_member's_sign": {"agree": 7, "disagree": 0}, "on_each_pair's_order": {"agree": 0, "disagree": 0, "too_close_to_tell": 21}}, "HSE06 against r²SCAN": {"on_each_member's_sign": {"agree": 7, "disagree": 0}, "on_each_pair's_order": {"agree": 0, "disagree": 0, "too_close_to_tell": 21}, "mean_difference": 1.0, "mean_absolute_difference_as_percent_of_the_mean_size": 107.2, "mean_absolute_difference_in_changes_between_members_as_percent_of_their_mean_size": null}, "DD-PBE0 against r²SCAN": {"on_each_member's_sign": {"agree": 7, "disagree": 0}, "on_each_pair's_order": {"agree": 0, "disagree": 0, "too_close_to_tell": 21}, "mean_difference": 1.52, "mean_absolute_difference_as_percent_of_the_mean_size": 161.9, "mean_absolute_difference_in_changes_between_members_as_percent_of_their_mean_size": null}, "HISS against r²SCAN": {"on_each_member's_sign": {"agree": 7, "disagree": 0}, "on_each_pair's_order": {"agree": 0, "disagree": 0, "too_close_to_tell": 21}, "mean_difference": 1.41, "mean_absolute_difference_as_percent_of_the_mean_size": 150.9, "mean_absolute_difference_in_changes_between_members_as_percent_of_their_mean_size": null}, "HSE06, relaxed against r²SCAN": {"on_each_member's_sign": {"agree": 7, "disagree": 0}, "on_each_pair's_order": {"agree": 0, "disagree": 0, "too_close_to_tell": 21}, "mean_difference": 1.03, "mean_absolute_difference_as_percent_of_the_mean_size": 110.4, "mean_absolute_difference_in_changes_between_members_as_percent_of_their_mean_size": null}}}, {"quantity": "the mean over sites of the level (0/−1) over the valence edge, in eV", "methods_and_checks": ["Plane-wave PAW DFT in our DFT code, in periodic amorphous cells of about 72 metal atoms that a learned potential quenched and r²SCAN relaxed. r²SCAN found the structures, and the hybrids are single points there. DD-PBE0 has 1/ε∞ of exact exchange, and HISS is a double range-separated hybrid. Each site is an O that was chosen at random, apart from its cell's others. \"HSE06, relaxed\" is no single point, but has each structure converged again in HSE06. At each charge DFT relaxed starting structures about the site. Where a first round of those gave a form of the wanted sort, with an even number of electrons, a learned potential proposed more. The lowest form of that sort was taken, which needn't be the lowest in the cell. Where hops were searched, it then settled, step by step, into any lower minimum that it reaches with its charge kept, either over less than 0.2 eV or, if that minimum is no hop away, by a way no higher than its lowest hop. The film wasn't annealed about it. At −1 it's the ion N³⁻ at the chosen O's site, or within 2.5 Å of it. At 0 that N has one hole, and at +1 it's bonded to a neighbouring O, wherever the two then lie. A lone N with two holes, or one that is bonded to several O, wasn't searched. A single hole counts as trapped if two atoms have at least 0.45 of its spin in r²SCAN, by Hirshfeld's moments. r²SCAN tends to spread a hole, and to distort the film too little about it. It may find none where a hybrid would, and the hybrids' single points may bind one too weakly. That, or a missed form, would make the correlation energy U too low. A formation energy has the Fermi level at the same method's conduction edge, counts N from ½N₂ and O from ½O₂ at rest, and has Kumagai and Oba's correction for a charge's images. A level (q/q′) is the Fermi level at which those charges' lowest forms tie. Unless they say otherwise, levels are counted from the same method's conduction edge in the perfect cell, with its atoms at rest, so a positive one is in the band. The valence edge is that cell's highest filled level, and a level under it means that the holes would rather be in the band. Two charges' forms may lie at different places, and what is calculated from both then includes the energy of that move. A site that has no such form, as one that traps nothing, has no value. Two sites that lead to one form count once. The methods share their sites, so they can agree on a difference that is only the sites' scatter. At 30 sites of ten such defects in three compositions, r²SCAN's search was repeated with up to twice the starts and other random shakes. Of their 55 forms, 51 kept their energy within 0.05 eV. The other four differed by 0.3 to 0.5 eV (20 to 35% of r²SCAN's mean gap), two each way, so a search can miss a lower form. In cells four times as large, relaxed again in r²SCAN at the lower cutoff and with no new search, 55 formation energies moved by 0.13 eV, and 39 levels by 0.12 (root mean squares; both about 9% of that gap). Those of charged added O, of two holes and of two trapped electrons moved by up to 0.5. At the same structures, 16 r²SCAN levels differed in VASP by 0.04 eV, and 47 formation energies by 0.08 (root mean squares; 3 and 6% of that gap). From each method's conduction edge, 27 two-electron levels of added O, and of N, F or Cl in an O's place, lay on average 0.60 eV higher in r²SCAN than in the RPA with G₀W₀'s edge, and 0.42 higher in HSE06 (20 and 14% of G₀W₀'s gap). DD-PBE0's and HISS's differed from the RPA's by 2 and 4% of it (root mean squares). No energy or level of this defect in an amorphous film was compared with a measurement, so those and their trends with composition are unchecked. In crystals, the enthalpies of making Zn₃N₂, GaN and InN from their metals' oxides and N₂, with O₂ given off, were compared with measured ones, at 298 K and with r²SCAN's harmonic modes. HSE06's were 8% too low (0.39 eV for each N; a root mean square), which misses our bar of 0.2 eV, DD-PBE0's 8%, r²SCAN's 6% and HISS's 3%. HSE06's changes between metals were off by 22% of the measured changes, within our bar of 50%. In crystalline ZnO, the (0/−1) level's depth under the conduction edge was compared with a measured optical threshold. HSE06's was 45% too shallow (0.95 eV), which misses our bar of 0.3 eV, r²SCAN's 72%, DD-PBE0's 30% and HISS's 27%, though a threshold can overstate a level's depth. There HSE06 puts most of the neutral form's hole on N, as is observed. The level's change between oxides is unchecked. HSE06's gap of amorphous InGaZnO₄ is 21% under measured ones, and DD-PBE0's and HISS's are 8 to 9% over."], "members": [{"member": "In:Ga:Zn = 1:0:0, cooled at 30 K/ps", "note": "Over 12 of 14 sites, with a standard error of about 0.12.", "r²SCAN": 0.98, "HSE06": 1.67, "DD-PBE0": 2.02, "HISS": 2.31, "HSE06, relaxed": 1.7}, {"member": "In:Ga:Zn = 3:1:0, cooled at 10 K/ps", "note": "Over 15 of 16 sites, with a standard error of about 0.11.", "r²SCAN": 0.92, "HSE06": 1.63, "DD-PBE0": 2.05, "HISS": 2.27, "HSE06, relaxed": 1.65}, {"member": "In:Ga:Zn = 2:1:0, cooled at 10 K/ps", "note": "Over 13 of 16 sites, with a standard error of about 0.09.", "r²SCAN": 1.16, "HSE06": 1.89, "DD-PBE0": 2.34, "HISS": 2.55, "HSE06, relaxed": 1.9}, {"member": "In:Ga:Zn = 1:1:0, cooled at 10 K/ps", "note": "Over 16 of 16 sites, with a standard error of about 0.08.", "r²SCAN": 1.02, "HSE06": 1.8, "DD-PBE0": 2.37, "HISS": 2.55, "HSE06, relaxed": 1.82}, {"member": "In:Ga:Zn = 1:2:0, cooled at 10 K/ps", "note": "Over 15 of 16 sites, with a standard error of about 0.15.", "r²SCAN": 1.0, "HSE06": 1.76, "DD-PBE0": 2.38, "HISS": 2.45, "HSE06, relaxed": 1.78}, {"member": "In:Ga:Zn = 1:5:0, cooled at 10 K/ps", "note": "Over 16 of 16 sites, with a standard error of about 0.10.", "r²SCAN": 1.22, "HSE06": 2.01, "DD-PBE0": 2.74, "HISS": 2.74, "HSE06, relaxed": 2.01}, {"member": "In:Ga:Zn = 0:1:0, cooled at 10 K/ps", "note": "Over 16 of 16 sites, with a standard error of about 0.06.", "r²SCAN": 1.22, "HSE06": 2.02, "DD-PBE0": 2.81, "HISS": 2.75, "HSE06, relaxed": 2.02}], "agreement": {"margin": 0.21, "all methods": {"on_each_member's_sign": {"agree": 7, "disagree": 0}, "on_each_pair's_order": {"agree": 7, "disagree": 0, "too_close_to_tell": 14}}, "HSE06 against r²SCAN": {"on_each_member's_sign": {"agree": 7, "disagree": 0}, "on_each_pair's_order": {"agree": 7, "disagree": 0, "too_close_to_tell": 14}, "mean_difference": 0.751, "mean_absolute_difference_as_percent_of_the_mean_size": 69.9, "mean_absolute_difference_in_changes_between_members_as_percent_of_their_mean_size": null}, "DD-PBE0 against r²SCAN": {"on_each_member's_sign": {"agree": 7, "disagree": 0}, "on_each_pair's_order": {"agree": 7, "disagree": 0, "too_close_to_tell": 14}, "mean_difference": 1.31, "mean_absolute_difference_as_percent_of_the_mean_size": 122.2, "mean_absolute_difference_in_changes_between_members_as_percent_of_their_mean_size": null}, "HISS against r²SCAN": {"on_each_member's_sign": {"agree": 7, "disagree": 0}, "on_each_pair's_order": {"agree": 7, "disagree": 0, "too_close_to_tell": 14}, "mean_difference": 1.44, "mean_absolute_difference_as_percent_of_the_mean_size": 134.3, "mean_absolute_difference_in_changes_between_members_as_percent_of_their_mean_size": null}, "HSE06, relaxed against r²SCAN": {"on_each_member's_sign": {"agree": 7, "disagree": 0}, "on_each_pair's_order": {"agree": 7, "disagree": 0, "too_close_to_tell": 14}, "mean_difference": 0.766, "mean_absolute_difference_as_percent_of_the_mean_size": 71.3, "mean_absolute_difference_in_changes_between_members_as_percent_of_their_mean_size": null}}}, {"quantity": "the mean over sites of the correlation energy U, which is the second electron's level less the first's, in eV", "methods_and_checks": ["Plane-wave PAW DFT in our DFT code, in periodic amorphous cells of about 72 metal atoms that a learned potential quenched and r²SCAN relaxed. r²SCAN found the structures, and the hybrids are single points there. DD-PBE0 has 1/ε∞ of exact exchange, and HISS is a double range-separated hybrid. Each site is an O that was chosen at random, apart from its cell's others. \"HSE06, relaxed\" is no single point, but has each structure converged again in HSE06. At each charge DFT relaxed starting structures about the site. Where a first round of those gave a form of the wanted sort, with an even number of electrons, a learned potential proposed more. The lowest form of that sort was taken, which needn't be the lowest in the cell. Where hops were searched, it then settled, step by step, into any lower minimum that it reaches with its charge kept, either over less than 0.2 eV or, if that minimum is no hop away, by a way no higher than its lowest hop. The film wasn't annealed about it. At −1 it's the ion N³⁻ at the chosen O's site, or within 2.5 Å of it. At 0 that N has one hole, and at +1 it's bonded to a neighbouring O, wherever the two then lie. A lone N with two holes, or one that is bonded to several O, wasn't searched. A single hole counts as trapped if two atoms have at least 0.45 of its spin in r²SCAN, by Hirshfeld's moments. r²SCAN tends to spread a hole, and to distort the film too little about it. It may find none where a hybrid would, and the hybrids' single points may bind one too weakly. That, or a missed form, would make the correlation energy U too low. A formation energy has the Fermi level at the same method's conduction edge, counts N from ½N₂ and O from ½O₂ at rest, and has Kumagai and Oba's correction for a charge's images. A level (q/q′) is the Fermi level at which those charges' lowest forms tie. Unless they say otherwise, levels are counted from the same method's conduction edge in the perfect cell, with its atoms at rest, so a positive one is in the band. The valence edge is that cell's highest filled level, and a level under it means that the holes would rather be in the band. Two charges' forms may lie at different places, and what is calculated from both then includes the energy of that move. A site that has no such form, as one that traps nothing, has no value. Two sites that lead to one form count once. The methods share their sites, so they can agree on a difference that is only the sites' scatter. At 30 sites of ten such defects in three compositions, r²SCAN's search was repeated with up to twice the starts and other random shakes. Of their 55 forms, 51 kept their energy within 0.05 eV. The other four differed by 0.3 to 0.5 eV (20 to 35% of r²SCAN's mean gap), two each way, so a search can miss a lower form. In cells four times as large, relaxed again in r²SCAN at the lower cutoff and with no new search, 55 formation energies moved by 0.13 eV, and 39 levels by 0.12 (root mean squares; both about 9% of that gap). Those of charged added O, of two holes and of two trapped electrons moved by up to 0.5. At the same structures, 16 r²SCAN levels differed in VASP by 0.04 eV, and 47 formation energies by 0.08 (root mean squares; 3 and 6% of that gap). From each method's conduction edge, 27 two-electron levels of added O, and of N, F or Cl in an O's place, lay on average 0.60 eV higher in r²SCAN than in the RPA with G₀W₀'s edge, and 0.42 higher in HSE06 (20 and 14% of G₀W₀'s gap). DD-PBE0's and HISS's differed from the RPA's by 2 and 4% of it (root mean squares). No energy or level of this defect in an amorphous film was compared with a measurement, so those and their trends with composition are unchecked. In crystals, the enthalpies of making Zn₃N₂, GaN and InN from their metals' oxides and N₂, with O₂ given off, were compared with measured ones, at 298 K and with r²SCAN's harmonic modes. HSE06's were 8% too low (0.39 eV for each N; a root mean square), which misses our bar of 0.2 eV, DD-PBE0's 8%, r²SCAN's 6% and HISS's 3%. HSE06's changes between metals were off by 22% of the measured changes, within our bar of 50%. In crystalline ZnO, the (0/−1) level's depth under the conduction edge was compared with a measured optical threshold. HSE06's was 45% too shallow (0.95 eV), which misses our bar of 0.3 eV, r²SCAN's 72%, DD-PBE0's 30% and HISS's 27%, though a threshold can overstate a level's depth. There HSE06 puts most of the neutral form's hole on N, as is observed. The level's change between oxides is unchecked. HSE06's gap of amorphous InGaZnO₄ is 21% under measured ones, and DD-PBE0's and HISS's are 8 to 9% over."], "members": [{"member": "In:Ga:Zn = 1:0:0, cooled at 30 K/ps", "note": "Over 12 of 14 sites, with a standard error of about 0.20.", "r²SCAN": 0.11, "HSE06": -0.15, "DD-PBE0": -0.14, "HISS": 0.14, "HSE06, relaxed": -0.18}, {"member": "In:Ga:Zn = 3:1:0, cooled at 10 K/ps", "note": "Over 15 of 16 sites, with a standard error of about 0.14.", "r²SCAN": -0.08, "HSE06": -0.38, "DD-PBE0": -0.36, "HISS": -0.13, "HSE06, relaxed": -0.38}, {"member": "In:Ga:Zn = 2:1:0, cooled at 10 K/ps", "note": "Over 13 of 16 sites, with a standard error of about 0.18.", "r²SCAN": 0.18, "HSE06": -0.06, "DD-PBE0": -0.03, "HISS": 0.22, "HSE06, relaxed": -0.08}, {"member": "In:Ga:Zn = 1:1:0, cooled at 10 K/ps", "note": "Over 16 of 16 sites, with a standard error of about 0.15.", "r²SCAN": -0.01, "HSE06": -0.24, "DD-PBE0": -0.18, "HISS": 0.08, "HSE06, relaxed": -0.25}, {"member": "In:Ga:Zn = 1:2:0, cooled at 10 K/ps", "note": "Over 15 of 16 sites, with a standard error of about 0.26.", "r²SCAN": 0.05, "HSE06": -0.2, "DD-PBE0": -0.15, "HISS": 0.05, "HSE06, relaxed": -0.23}, {"member": "In:Ga:Zn = 1:5:0, cooled at 10 K/ps", "note": "Over 16 of 16 sites, with a standard error of about 0.14.", "r²SCAN": 0.38, "HSE06": 0.15, "DD-PBE0": 0.24, "HISS": 0.46, "HSE06, relaxed": 0.14}, {"member": "In:Ga:Zn = 0:1:0, cooled at 10 K/ps", "note": "Over 16 of 16 sites, with a standard error of about 0.15.", "r²SCAN": 0.32, "HSE06": 0.06, "DD-PBE0": 0.15, "HISS": 0.33, "HSE06, relaxed": 0.06}], "agreement": {"margin": 0.37, "all methods": {"on_each_member's_sign": {"agree": 0, "disagree": 0, "too_close_to_tell": 7}, "on_each_pair's_order": {"agree": 3, "disagree": 0, "too_close_to_tell": 18}}, "HSE06 against r²SCAN": {"on_each_member's_sign": {"agree": 0, "disagree": 0, "too_close_to_tell": 7}, "on_each_pair's_order": {"agree": 3, "disagree": 0, "too_close_to_tell": 18}, "mean_difference": -0.253, "mean_absolute_difference_as_percent_of_the_mean_size": null, "mean_absolute_difference_in_changes_between_members_as_percent_of_their_mean_size": null}, "DD-PBE0 against r²SCAN": {"on_each_member's_sign": {"agree": 0, "disagree": 0, "too_close_to_tell": 7}, "on_each_pair's_order": {"agree": 3, "disagree": 0, "too_close_to_tell": 18}, "mean_difference": -0.203, "mean_absolute_difference_as_percent_of_the_mean_size": null, "mean_absolute_difference_in_changes_between_members_as_percent_of_their_mean_size": null}, "HISS against r²SCAN": {"on_each_member's_sign": {"agree": 1, "disagree": 0, "too_close_to_tell": 6}, "on_each_pair's_order": {"agree": 3, "disagree": 0, "too_close_to_tell": 18}, "mean_difference": 0.0286, "mean_absolute_difference_as_percent_of_the_mean_size": null, "mean_absolute_difference_in_changes_between_members_as_percent_of_their_mean_size": null}, "HSE06, relaxed against r²SCAN": {"on_each_member's_sign": {"agree": 0, "disagree": 0, "too_close_to_tell": 7}, "on_each_pair's_order": {"agree": 3, "disagree": 0, "too_close_to_tell": 18}, "mean_difference": -0.267, "mean_absolute_difference_as_percent_of_the_mean_size": null, "mean_absolute_difference_in_changes_between_members_as_percent_of_their_mean_size": null}}}, {"quantity": "the mean over sites of the formation energy at charge +1, in eV", "methods_and_checks": ["Plane-wave PAW DFT in our DFT code, in periodic amorphous cells of about 72 metal atoms that a learned potential quenched and r²SCAN relaxed. r²SCAN found the structures, and the hybrids are single points there. DD-PBE0 has 1/ε∞ of exact exchange, and HISS is a double range-separated hybrid. Each site is an O that was chosen at random, apart from its cell's others. \"HSE06, relaxed\" is no single point, but has each structure converged again in HSE06. At each charge DFT relaxed starting structures about the site. Where a first round of those gave a form of the wanted sort, with an even number of electrons, a learned potential proposed more. The lowest form of that sort was taken, which needn't be the lowest in the cell. Where hops were searched, it then settled, step by step, into any lower minimum that it reaches with its charge kept, either over less than 0.2 eV or, if that minimum is no hop away, by a way no higher than its lowest hop. The film wasn't annealed about it. At −1 it's the ion N³⁻ at the chosen O's site, or within 2.5 Å of it. At 0 that N has one hole, and at +1 it's bonded to a neighbouring O, wherever the two then lie. A lone N with two holes, or one that is bonded to several O, wasn't searched. A single hole counts as trapped if two atoms have at least 0.45 of its spin in r²SCAN, by Hirshfeld's moments. r²SCAN tends to spread a hole, and to distort the film too little about it. It may find none where a hybrid would, and the hybrids' single points may bind one too weakly. That, or a missed form, would make the correlation energy U too low. A formation energy has the Fermi level at the same method's conduction edge, counts N from ½N₂ and O from ½O₂ at rest, and has Kumagai and Oba's correction for a charge's images. A level (q/q′) is the Fermi level at which those charges' lowest forms tie. Unless they say otherwise, levels are counted from the same method's conduction edge in the perfect cell, with its atoms at rest, so a positive one is in the band. The valence edge is that cell's highest filled level, and a level under it means that the holes would rather be in the band. Two charges' forms may lie at different places, and what is calculated from both then includes the energy of that move. A site that has no such form, as one that traps nothing, has no value. Two sites that lead to one form count once. The methods share their sites, so they can agree on a difference that is only the sites' scatter. At 30 sites of ten such defects in three compositions, r²SCAN's search was repeated with up to twice the starts and other random shakes. Of their 55 forms, 51 kept their energy within 0.05 eV. The other four differed by 0.3 to 0.5 eV (20 to 35% of r²SCAN's mean gap), two each way, so a search can miss a lower form. In cells four times as large, relaxed again in r²SCAN at the lower cutoff and with no new search, 55 formation energies moved by 0.13 eV, and 39 levels by 0.12 (root mean squares; both about 9% of that gap). Those of charged added O, of two holes and of two trapped electrons moved by up to 0.5. At the same structures, 16 r²SCAN levels differed in VASP by 0.04 eV, and 47 formation energies by 0.08 (root mean squares; 3 and 6% of that gap). From each method's conduction edge, 27 two-electron levels of added O, and of N, F or Cl in an O's place, lay on average 0.60 eV higher in r²SCAN than in the RPA with G₀W₀'s edge, and 0.42 higher in HSE06 (20 and 14% of G₀W₀'s gap). DD-PBE0's and HISS's differed from the RPA's by 2 and 4% of it (root mean squares). No energy or level of this defect in an amorphous film was compared with a measurement, so those and their trends with composition are unchecked. In crystals, the enthalpies of making Zn₃N₂, GaN and InN from their metals' oxides and N₂, with O₂ given off, were compared with measured ones, at 298 K and with r²SCAN's harmonic modes. HSE06's were 8% too low (0.39 eV for each N; a root mean square), which misses our bar of 0.2 eV, DD-PBE0's 8%, r²SCAN's 6% and HISS's 3%. HSE06's changes between metals were off by 22% of the measured changes, within our bar of 50%. In crystalline ZnO, the (0/−1) level's depth under the conduction edge was compared with a measured optical threshold. HSE06's was 45% too shallow (0.95 eV), which misses our bar of 0.3 eV, r²SCAN's 72%, DD-PBE0's 30% and HISS's 27%, though a threshold can overstate a level's depth. There HSE06 puts most of the neutral form's hole on N, as is observed. The level's change between oxides is unchecked. HSE06's gap of amorphous InGaZnO₄ is 21% under measured ones, and DD-PBE0's and HISS's are 8 to 9% over."], "members": [{"member": "In:Ga:Zn = 1:0:0, cooled at 30 K/ps", "note": "Over 14 of 14 sites, with a standard error of about 0.12.", "r²SCAN": 4.86, "HSE06": 4.9, "DD-PBE0": 5.19, "HISS": 5.6, "HSE06, relaxed": 4.93}, {"member": "In:Ga:Zn = 3:1:0, cooled at 10 K/ps", "note": "Over 16 of 16 sites, with a standard error of about 0.10.", "r²SCAN": 5.0, "HSE06": 5.03, "DD-PBE0": 5.37, "HISS": 5.67, "HSE06, relaxed": 5.06}, {"member": "In:Ga:Zn = 2:1:0, cooled at 10 K/ps", "note": "Over 16 of 16 sites, with a standard error of about 0.14.", "r²SCAN": 5.15, "HSE06": 5.2, "DD-PBE0": 5.55, "HISS": 5.82, "HSE06, relaxed": 5.24}, {"member": "In:Ga:Zn = 1:1:0, cooled at 10 K/ps", "note": "Over 16 of 16 sites, with a standard error of about 0.15.", "r²SCAN": 5.2, "HSE06": 5.3, "DD-PBE0": 5.73, "HISS": 5.92, "HSE06, relaxed": 5.33}, {"member": "In:Ga:Zn = 1:2:0, cooled at 10 K/ps", "note": "Over 16 of 16 sites, with a standard error of about 0.12.", "r²SCAN": 5.53, "HSE06": 5.66, "DD-PBE0": 6.14, "HISS": 6.29, "HSE06, relaxed": 5.67}, {"member": "In:Ga:Zn = 1:5:0, cooled at 10 K/ps", "note": "Over 16 of 16 sites, with a standard error of about 0.15.", "r²SCAN": 5.68, "HSE06": 5.86, "DD-PBE0": 6.42, "HISS": 6.53, "HSE06, relaxed": 5.88}, {"member": "In:Ga:Zn = 0:1:0, cooled at 10 K/ps", "note": "Over 16 of 16 sites, with a standard error of about 0.10.", "r²SCAN": 6.13, "HSE06": 6.31, "DD-PBE0": 6.92, "HISS": 6.96, "HSE06, relaxed": 6.33}], "agreement": {"margin": 0.21, "all methods": {"on_each_member's_sign": {"agree": 7, "disagree": 0}, "on_each_pair's_order": {"agree": 16, "disagree": 0, "too_close_to_tell": 5}}, "HSE06 against r²SCAN": {"on_each_member's_sign": {"agree": 7, "disagree": 0}, "on_each_pair's_order": {"agree": 16, "disagree": 0, "too_close_to_tell": 5}, "mean_difference": 0.101, "mean_absolute_difference_as_percent_of_the_mean_size": 1.9, "mean_absolute_difference_in_changes_between_members_as_percent_of_their_mean_size": 14.6}, "DD-PBE0 against r²SCAN": {"on_each_member's_sign": {"agree": 7, "disagree": 0}, "on_each_pair's_order": {"agree": 16, "disagree": 0, "too_close_to_tell": 5}, "mean_difference": 0.539, "mean_absolute_difference_as_percent_of_the_mean_size": 10.0, "mean_absolute_difference_in_changes_between_members_as_percent_of_their_mean_size": 42.0}, "HISS against r²SCAN": {"on_each_member's_sign": {"agree": 7, "disagree": 0}, "on_each_pair's_order": {"agree": 16, "disagree": 0, "too_close_to_tell": 5}, "mean_difference": 0.749, "mean_absolute_difference_as_percent_of_the_mean_size": 14.0, "mean_absolute_difference_in_changes_between_members_as_percent_of_their_mean_size": 16.2}, "HSE06, relaxed against r²SCAN": {"on_each_member's_sign": {"agree": 7, "disagree": 0}, "on_each_pair's_order": {"agree": 16, "disagree": 0, "too_close_to_tell": 5}, "mean_difference": 0.127, "mean_absolute_difference_as_percent_of_the_mean_size": 2.4, "mean_absolute_difference_in_changes_between_members_as_percent_of_their_mean_size": 13.2}}}, {"quantity": "the mean over sites of the formation energy at charge 0, in eV", "methods_and_checks": ["Plane-wave PAW DFT in our DFT code, in periodic amorphous cells of about 72 metal atoms that a learned potential quenched and r²SCAN relaxed. r²SCAN found the structures, and the hybrids are single points there. DD-PBE0 has 1/ε∞ of exact exchange, and HISS is a double range-separated hybrid. Each site is an O that was chosen at random, apart from its cell's others. \"HSE06, relaxed\" is no single point, but has each structure converged again in HSE06. At each charge DFT relaxed starting structures about the site. Where a first round of those gave a form of the wanted sort, with an even number of electrons, a learned potential proposed more. The lowest form of that sort was taken, which needn't be the lowest in the cell. Where hops were searched, it then settled, step by step, into any lower minimum that it reaches with its charge kept, either over less than 0.2 eV or, if that minimum is no hop away, by a way no higher than its lowest hop. The film wasn't annealed about it. At −1 it's the ion N³⁻ at the chosen O's site, or within 2.5 Å of it. At 0 that N has one hole, and at +1 it's bonded to a neighbouring O, wherever the two then lie. A lone N with two holes, or one that is bonded to several O, wasn't searched. A single hole counts as trapped if two atoms have at least 0.45 of its spin in r²SCAN, by Hirshfeld's moments. r²SCAN tends to spread a hole, and to distort the film too little about it. It may find none where a hybrid would, and the hybrids' single points may bind one too weakly. That, or a missed form, would make the correlation energy U too low. A formation energy has the Fermi level at the same method's conduction edge, counts N from ½N₂ and O from ½O₂ at rest, and has Kumagai and Oba's correction for a charge's images. A level (q/q′) is the Fermi level at which those charges' lowest forms tie. Unless they say otherwise, levels are counted from the same method's conduction edge in the perfect cell, with its atoms at rest, so a positive one is in the band. The valence edge is that cell's highest filled level, and a level under it means that the holes would rather be in the band. Two charges' forms may lie at different places, and what is calculated from both then includes the energy of that move. A site that has no such form, as one that traps nothing, has no value. Two sites that lead to one form count once. The methods share their sites, so they can agree on a difference that is only the sites' scatter. At 30 sites of ten such defects in three compositions, r²SCAN's search was repeated with up to twice the starts and other random shakes. Of their 55 forms, 51 kept their energy within 0.05 eV. The other four differed by 0.3 to 0.5 eV (20 to 35% of r²SCAN's mean gap), two each way, so a search can miss a lower form. In cells four times as large, relaxed again in r²SCAN at the lower cutoff and with no new search, 55 formation energies moved by 0.13 eV, and 39 levels by 0.12 (root mean squares; both about 9% of that gap). Those of charged added O, of two holes and of two trapped electrons moved by up to 0.5. At the same structures, 16 r²SCAN levels differed in VASP by 0.04 eV, and 47 formation energies by 0.08 (root mean squares; 3 and 6% of that gap). From each method's conduction edge, 27 two-electron levels of added O, and of N, F or Cl in an O's place, lay on average 0.60 eV higher in r²SCAN than in the RPA with G₀W₀'s edge, and 0.42 higher in HSE06 (20 and 14% of G₀W₀'s gap). DD-PBE0's and HISS's differed from the RPA's by 2 and 4% of it (root mean squares). No energy or level of this defect in an amorphous film was compared with a measurement, so those and their trends with composition are unchecked. In crystals, the enthalpies of making Zn₃N₂, GaN and InN from their metals' oxides and N₂, with O₂ given off, were compared with measured ones, at 298 K and with r²SCAN's harmonic modes. HSE06's were 8% too low (0.39 eV for each N; a root mean square), which misses our bar of 0.2 eV, DD-PBE0's 8%, r²SCAN's 6% and HISS's 3%. HSE06's changes between metals were off by 22% of the measured changes, within our bar of 50%. In crystalline ZnO, the (0/−1) level's depth under the conduction edge was compared with a measured optical threshold. HSE06's was 45% too shallow (0.95 eV), which misses our bar of 0.3 eV, r²SCAN's 72%, DD-PBE0's 30% and HISS's 27%, though a threshold can overstate a level's depth. There HSE06 puts most of the neutral form's hole on N, as is observed. The level's change between oxides is unchecked. HSE06's gap of amorphous InGaZnO₄ is 21% under measured ones, and DD-PBE0's and HISS's are 8 to 9% over."], "members": [{"member": "In:Ga:Zn = 1:0:0, cooled at 30 K/ps", "note": "Over 13 of 14 sites, with a standard error of about 0.08.", "r²SCAN": 4.69, "HSE06": 4.72, "DD-PBE0": 4.73, "HISS": 4.81, "HSE06, relaxed": 4.72}, {"member": "In:Ga:Zn = 3:1:0, cooled at 10 K/ps", "note": "Over 15 of 16 sites, with a standard error of about 0.05.", "r²SCAN": 4.71, "HSE06": 4.76, "DD-PBE0": 4.77, "HISS": 4.86, "HSE06, relaxed": 4.76}, {"member": "In:Ga:Zn = 2:1:0, cooled at 10 K/ps", "note": "Over 14 of 16 sites, with a standard error of about 0.04.", "r²SCAN": 4.65, "HSE06": 4.69, "DD-PBE0": 4.69, "HISS": 4.76, "HSE06, relaxed": 4.69}, {"member": "In:Ga:Zn = 1:1:0, cooled at 10 K/ps", "note": "Over 16 of 16 sites, with a standard error of about 0.04.", "r²SCAN": 4.63, "HSE06": 4.69, "DD-PBE0": 4.69, "HISS": 4.76, "HSE06, relaxed": 4.68}, {"member": "In:Ga:Zn = 1:2:0, cooled at 10 K/ps", "note": "Over 16 of 16 sites, with a standard error of about 0.08.", "r²SCAN": 4.64, "HSE06": 4.72, "DD-PBE0": 4.73, "HISS": 4.81, "HSE06, relaxed": 4.71}, {"member": "In:Ga:Zn = 1:5:0, cooled at 10 K/ps", "note": "Over 16 of 16 sites, with a standard error of about 0.06.", "r²SCAN": 4.5, "HSE06": 4.58, "DD-PBE0": 4.58, "HISS": 4.65, "HSE06, relaxed": 4.57}, {"member": "In:Ga:Zn = 0:1:0, cooled at 10 K/ps", "note": "Over 16 of 16 sites, with a standard error of about 0.05.", "r²SCAN": 4.63, "HSE06": 4.71, "DD-PBE0": 4.71, "HISS": 4.77, "HSE06, relaxed": 4.71}], "agreement": {"margin": 0.12, "all methods": {"on_each_member's_sign": {"agree": 7, "disagree": 0}, "on_each_pair's_order": {"agree": 3, "disagree": 0, "too_close_to_tell": 18}}, "HSE06 against r²SCAN": {"on_each_member's_sign": {"agree": 7, "disagree": 0}, "on_each_pair's_order": {"agree": 4, "disagree": 0, "too_close_to_tell": 17}, "mean_difference": 0.06, "mean_absolute_difference_as_percent_of_the_mean_size": 1.3, "mean_absolute_difference_in_changes_between_members_as_percent_of_their_mean_size": null}, "DD-PBE0 against r²SCAN": {"on_each_member's_sign": {"agree": 7, "disagree": 0}, "on_each_pair's_order": {"agree": 4, "disagree": 0, "too_close_to_tell": 17}, "mean_difference": 0.0643, "mean_absolute_difference_as_percent_of_the_mean_size": 1.4, "mean_absolute_difference_in_changes_between_members_as_percent_of_their_mean_size": null}, "HISS against r²SCAN": {"on_each_member's_sign": {"agree": 7, "disagree": 0}, "on_each_pair's_order": {"agree": 3, "disagree": 0, "too_close_to_tell": 18}, "mean_difference": 0.139, "mean_absolute_difference_as_percent_of_the_mean_size": 3.0, "mean_absolute_difference_in_changes_between_members_as_percent_of_their_mean_size": null}, "HSE06, relaxed against r²SCAN": {"on_each_member's_sign": {"agree": 7, "disagree": 0}, "on_each_pair's_order": {"agree": 4, "disagree": 0, "too_close_to_tell": 17}, "mean_difference": 0.0557, "mean_absolute_difference_as_percent_of_the_mean_size": 1.2, "mean_absolute_difference_in_changes_between_members_as_percent_of_their_mean_size": null}}}, {"quantity": "the mean over sites of the formation energy at charge −1, in eV", "methods_and_checks": ["Plane-wave PAW DFT in our DFT code, in periodic amorphous cells of about 72 metal atoms that a learned potential quenched and r²SCAN relaxed. r²SCAN found the structures, and the hybrids are single points there. DD-PBE0 has 1/ε∞ of exact exchange, and HISS is a double range-separated hybrid. Each site is an O that was chosen at random, apart from its cell's others. \"HSE06, relaxed\" is no single point, but has each structure converged again in HSE06. At each charge DFT relaxed starting structures about the site. Where a first round of those gave a form of the wanted sort, with an even number of electrons, a learned potential proposed more. The lowest form of that sort was taken, which needn't be the lowest in the cell. Where hops were searched, it then settled, step by step, into any lower minimum that it reaches with its charge kept, either over less than 0.2 eV or, if that minimum is no hop away, by a way no higher than its lowest hop. The film wasn't annealed about it. At −1 it's the ion N³⁻ at the chosen O's site, or within 2.5 Å of it. At 0 that N has one hole, and at +1 it's bonded to a neighbouring O, wherever the two then lie. A lone N with two holes, or one that is bonded to several O, wasn't searched. A single hole counts as trapped if two atoms have at least 0.45 of its spin in r²SCAN, by Hirshfeld's moments. r²SCAN tends to spread a hole, and to distort the film too little about it. It may find none where a hybrid would, and the hybrids' single points may bind one too weakly. That, or a missed form, would make the correlation energy U too low. A formation energy has the Fermi level at the same method's conduction edge, counts N from ½N₂ and O from ½O₂ at rest, and has Kumagai and Oba's correction for a charge's images. A level (q/q′) is the Fermi level at which those charges' lowest forms tie. Unless they say otherwise, levels are counted from the same method's conduction edge in the perfect cell, with its atoms at rest, so a positive one is in the band. The valence edge is that cell's highest filled level, and a level under it means that the holes would rather be in the band. Two charges' forms may lie at different places, and what is calculated from both then includes the energy of that move. A site that has no such form, as one that traps nothing, has no value. Two sites that lead to one form count once. The methods share their sites, so they can agree on a difference that is only the sites' scatter. At 30 sites of ten such defects in three compositions, r²SCAN's search was repeated with up to twice the starts and other random shakes. Of their 55 forms, 51 kept their energy within 0.05 eV. The other four differed by 0.3 to 0.5 eV (20 to 35% of r²SCAN's mean gap), two each way, so a search can miss a lower form. In cells four times as large, relaxed again in r²SCAN at the lower cutoff and with no new search, 55 formation energies moved by 0.13 eV, and 39 levels by 0.12 (root mean squares; both about 9% of that gap). Those of charged added O, of two holes and of two trapped electrons moved by up to 0.5. At the same structures, 16 r²SCAN levels differed in VASP by 0.04 eV, and 47 formation energies by 0.08 (root mean squares; 3 and 6% of that gap). From each method's conduction edge, 27 two-electron levels of added O, and of N, F or Cl in an O's place, lay on average 0.60 eV higher in r²SCAN than in the RPA with G₀W₀'s edge, and 0.42 higher in HSE06 (20 and 14% of G₀W₀'s gap). DD-PBE0's and HISS's differed from the RPA's by 2 and 4% of it (root mean squares). No energy or level of this defect in an amorphous film was compared with a measurement, so those and their trends with composition are unchecked. In crystals, the enthalpies of making Zn₃N₂, GaN and InN from their metals' oxides and N₂, with O₂ given off, were compared with measured ones, at 298 K and with r²SCAN's harmonic modes. HSE06's were 8% too low (0.39 eV for each N; a root mean square), which misses our bar of 0.2 eV, DD-PBE0's 8%, r²SCAN's 6% and HISS's 3%. HSE06's changes between metals were off by 22% of the measured changes, within our bar of 50%. In crystalline ZnO, the (0/−1) level's depth under the conduction edge was compared with a measured optical threshold. HSE06's was 45% too shallow (0.95 eV), which misses our bar of 0.3 eV, r²SCAN's 72%, DD-PBE0's 30% and HISS's 27%, though a threshold can overstate a level's depth. There HSE06 puts most of the neutral form's hole on N, as is observed. The level's change between oxides is unchecked. HSE06's gap of amorphous InGaZnO₄ is 21% under measured ones, and DD-PBE0's and HISS's are 8 to 9% over."], "members": [{"member": "In:Ga:Zn = 1:0:0, cooled at 30 K/ps", "note": "Over 13 of 14 sites, with a standard error of about 0.07.", "r²SCAN": 4.63, "HSE06": 4.39, "DD-PBE0": 4.13, "HISS": 4.19, "HSE06, relaxed": 4.35}, {"member": "In:Ga:Zn = 3:1:0, cooled at 10 K/ps", "note": "Over 16 of 16 sites, with a standard error of about 0.08.", "r²SCAN": 4.32, "HSE06": 4.1, "DD-PBE0": 3.79, "HISS": 3.9, "HSE06, relaxed": 4.05}, {"member": "In:Ga:Zn = 2:1:0, cooled at 10 K/ps", "note": "Over 15 of 16 sites, with a standard error of about 0.06.", "r²SCAN": 4.34, "HSE06": 4.1, "DD-PBE0": 3.78, "HISS": 3.87, "HSE06, relaxed": 4.07}, {"member": "In:Ga:Zn = 1:1:0, cooled at 10 K/ps", "note": "Over 16 of 16 sites, with a standard error of about 0.09.", "r²SCAN": 4.04, "HSE06": 3.83, "DD-PBE0": 3.47, "HISS": 3.68, "HSE06, relaxed": 3.79}, {"member": "In:Ga:Zn = 1:2:0, cooled at 10 K/ps", "note": "Over 15 of 16 sites, with a standard error of about 0.11.", "r²SCAN": 3.81, "HSE06": 3.57, "DD-PBE0": 3.16, "HISS": 3.37, "HSE06, relaxed": 3.53}, {"member": "In:Ga:Zn = 1:5:0, cooled at 10 K/ps", "note": "Over 16 of 16 sites, with a standard error of about 0.11.", "r²SCAN": 3.69, "HSE06": 3.44, "DD-PBE0": 2.98, "HISS": 3.23, "HSE06, relaxed": 3.41}, {"member": "In:Ga:Zn = 0:1:0, cooled at 10 K/ps", "note": "Over 16 of 16 sites, with a standard error of about 0.08.", "r²SCAN": 3.45, "HSE06": 3.17, "DD-PBE0": 2.67, "HISS": 2.91, "HSE06, relaxed": 3.14}], "agreement": {"margin": 0.16, "all methods": {"on_each_member's_sign": {"agree": 7, "disagree": 0}, "on_each_pair's_order": {"agree": 19, "disagree": 0, "too_close_to_tell": 2}}, "HSE06 against r²SCAN": {"on_each_member's_sign": {"agree": 7, "disagree": 0}, "on_each_pair's_order": {"agree": 19, "disagree": 0, "too_close_to_tell": 2}, "mean_difference": -0.24, "mean_absolute_difference_as_percent_of_the_mean_size": 5.9, "mean_absolute_difference_in_changes_between_members_as_percent_of_their_mean_size": 5.0}, "DD-PBE0 against r²SCAN": {"on_each_member's_sign": {"agree": 7, "disagree": 0}, "on_each_pair's_order": {"agree": 19, "disagree": 0, "too_close_to_tell": 2}, "mean_difference": -0.614, "mean_absolute_difference_as_percent_of_the_mean_size": 15.2, "mean_absolute_difference_in_changes_between_members_as_percent_of_their_mean_size": 24.1}, "HISS against r²SCAN": {"on_each_member's_sign": {"agree": 7, "disagree": 0}, "on_each_pair's_order": {"agree": 19, "disagree": 0, "too_close_to_tell": 2}, "mean_difference": -0.447, "mean_absolute_difference_as_percent_of_the_mean_size": 11.1, "mean_absolute_difference_in_changes_between_members_as_percent_of_their_mean_size": 12.3}, "HSE06, relaxed against r²SCAN": {"on_each_member's_sign": {"agree": 7, "disagree": 0}, "on_each_pair's_order": {"agree": 19, "disagree": 0, "too_close_to_tell": 2}, "mean_difference": -0.277, "mean_absolute_difference_as_percent_of_the_mean_size": 6.9, "mean_absolute_difference_in_changes_between_members_as_percent_of_their_mean_size": 3.9}}}, {"quantity": "the mean over sites of the energy of filling the same site's vacancy from ½N₂, from charge 0 to −1, with electrons at the conduction edge, in eV", "methods_and_checks": ["Plane-wave PAW DFT in our DFT code, in periodic amorphous cells of about 72 metal atoms that a learned potential quenched and r²SCAN relaxed. r²SCAN found the structures, and the hybrids are single points there. DD-PBE0 has 1/ε∞ of exact exchange, and HISS is a double range-separated hybrid. Each site is an O that was chosen at random, apart from its cell's others. \"HSE06, relaxed\" is no single point, but has each structure converged again in HSE06. At each charge DFT relaxed starting structures about the site. Where a first round of those gave a form of the wanted sort, with an even number of electrons, a learned potential proposed more. The lowest form of that sort was taken, which needn't be the lowest in the cell. Where hops were searched, it then settled, step by step, into any lower minimum that it reaches with its charge kept, either over less than 0.2 eV or, if that minimum is no hop away, by a way no higher than its lowest hop. The film wasn't annealed about it. At −1 it's the ion N³⁻ at the chosen O's site, or within 2.5 Å of it. At 0 that N has one hole, and at +1 it's bonded to a neighbouring O, wherever the two then lie. A lone N with two holes, or one that is bonded to several O, wasn't searched. A single hole counts as trapped if two atoms have at least 0.45 of its spin in r²SCAN, by Hirshfeld's moments. r²SCAN tends to spread a hole, and to distort the film too little about it. It may find none where a hybrid would, and the hybrids' single points may bind one too weakly. That, or a missed form, would make the correlation energy U too low. A formation energy has the Fermi level at the same method's conduction edge, counts N from ½N₂ and O from ½O₂ at rest, and has Kumagai and Oba's correction for a charge's images. A level (q/q′) is the Fermi level at which those charges' lowest forms tie. Unless they say otherwise, levels are counted from the same method's conduction edge in the perfect cell, with its atoms at rest, so a positive one is in the band. The valence edge is that cell's highest filled level, and a level under it means that the holes would rather be in the band. Two charges' forms may lie at different places, and what is calculated from both then includes the energy of that move. A site that has no such form, as one that traps nothing, has no value. Two sites that lead to one form count once. The methods share their sites, so they can agree on a difference that is only the sites' scatter. At 30 sites of ten such defects in three compositions, r²SCAN's search was repeated with up to twice the starts and other random shakes. Of their 55 forms, 51 kept their energy within 0.05 eV. The other four differed by 0.3 to 0.5 eV (20 to 35% of r²SCAN's mean gap), two each way, so a search can miss a lower form. In cells four times as large, relaxed again in r²SCAN at the lower cutoff and with no new search, 55 formation energies moved by 0.13 eV, and 39 levels by 0.12 (root mean squares; both about 9% of that gap). Those of charged added O, of two holes and of two trapped electrons moved by up to 0.5. At the same structures, 16 r²SCAN levels differed in VASP by 0.04 eV, and 47 formation energies by 0.08 (root mean squares; 3 and 6% of that gap). From each method's conduction edge, 27 two-electron levels of added O, and of N, F or Cl in an O's place, lay on average 0.60 eV higher in r²SCAN than in the RPA with G₀W₀'s edge, and 0.42 higher in HSE06 (20 and 14% of G₀W₀'s gap). DD-PBE0's and HISS's differed from the RPA's by 2 and 4% of it (root mean squares). No energy or level of this defect in an amorphous film was compared with a measurement, so those and their trends with composition are unchecked. In crystals, the enthalpies of making Zn₃N₂, GaN and InN from their metals' oxides and N₂, with O₂ given off, were compared with measured ones, at 298 K and with r²SCAN's harmonic modes. HSE06's were 8% too low (0.39 eV for each N; a root mean square), which misses our bar of 0.2 eV, DD-PBE0's 8%, r²SCAN's 6% and HISS's 3%. HSE06's changes between metals were off by 22% of the measured changes, within our bar of 50%. In crystalline ZnO, the (0/−1) level's depth under the conduction edge was compared with a measured optical threshold. HSE06's was 45% too shallow (0.95 eV), which misses our bar of 0.3 eV, r²SCAN's 72%, DD-PBE0's 30% and HISS's 27%, though a threshold can overstate a level's depth. There HSE06 puts most of the neutral form's hole on N, as is observed. The level's change between oxides is unchecked. HSE06's gap of amorphous InGaZnO₄ is 21% under measured ones, and DD-PBE0's and HISS's are 8 to 9% over."], "members": [{"member": "In:Ga:Zn = 1:0:0, cooled at 30 K/ps", "note": "Over 9 of 14 sites, with a standard error of about 0.12. Those that have it needn't be typical.", "HSE06": 1.13, "DD-PBE0": 0.86, "HISS": 0.47}, {"member": "In:Ga:Zn = 3:1:0, cooled at 10 K/ps", "note": "Over 12 of 16 sites, with a standard error of about 0.12. Those that have it needn't be typical.", "r²SCAN": 0.5, "HSE06": 0.47, "DD-PBE0": 0.13, "HISS": -0.22, "HSE06, relaxed": 0.45}, {"member": "In:Ga:Zn = 2:1:0, cooled at 10 K/ps", "note": "Over 9 of 16 sites, with a standard error of about 0.22. Those that have it needn't be typical.", "r²SCAN": 0.57, "HSE06": 0.58, "DD-PBE0": 0.21, "HISS": -0.11, "HSE06, relaxed": 0.54}, {"member": "In:Ga:Zn = 1:1:0, cooled at 10 K/ps", "note": "Over 13 of 16 sites, with a standard error of about 0.16.", "r²SCAN": 0.4, "HSE06": 0.35, "DD-PBE0": -0.09, "HISS": -0.32, "HSE06, relaxed": 0.31}, {"member": "In:Ga:Zn = 1:2:0, cooled at 10 K/ps", "note": "Over 15 of 16 sites, with a standard error of about 0.19.", "r²SCAN": -0.1, "HSE06": -0.15, "DD-PBE0": -0.63, "HISS": -0.79, "HSE06, relaxed": -0.18}, {"member": "In:Ga:Zn = 1:5:0, cooled at 10 K/ps", "note": "Over 13 of 16 sites, with a standard error of about 0.17.", "r²SCAN": -0.45, "HSE06": -0.53, "DD-PBE0": -1.09, "HISS": -1.16, "HSE06, relaxed": -0.56}, {"member": "In:Ga:Zn = 0:1:0, cooled at 10 K/ps", "note": "Over 14 of 16 sites, with a standard error of about 0.13.", "r²SCAN": -0.68, "HSE06": -0.77, "DD-PBE0": -1.38, "HISS": -1.39, "HSE06, relaxed": -0.8}]}, {"quantity": "the mean over sites of the energy of filling the same site's vacancy from ½N₂, from charge +2 to −1, with electrons at the conduction edge, in eV", "methods_and_checks": ["Plane-wave PAW DFT in our DFT code, in periodic amorphous cells of about 72 metal atoms that a learned potential quenched and r²SCAN relaxed. r²SCAN found the structures, and the hybrids are single points there. DD-PBE0 has 1/ε∞ of exact exchange, and HISS is a double range-separated hybrid. Each site is an O that was chosen at random, apart from its cell's others. \"HSE06, relaxed\" is no single point, but has each structure converged again in HSE06. At each charge DFT relaxed starting structures about the site. Where a first round of those gave a form of the wanted sort, with an even number of electrons, a learned potential proposed more. The lowest form of that sort was taken, which needn't be the lowest in the cell. Where hops were searched, it then settled, step by step, into any lower minimum that it reaches with its charge kept, either over less than 0.2 eV or, if that minimum is no hop away, by a way no higher than its lowest hop. The film wasn't annealed about it. At −1 it's the ion N³⁻ at the chosen O's site, or within 2.5 Å of it. At 0 that N has one hole, and at +1 it's bonded to a neighbouring O, wherever the two then lie. A lone N with two holes, or one that is bonded to several O, wasn't searched. A single hole counts as trapped if two atoms have at least 0.45 of its spin in r²SCAN, by Hirshfeld's moments. r²SCAN tends to spread a hole, and to distort the film too little about it. It may find none where a hybrid would, and the hybrids' single points may bind one too weakly. That, or a missed form, would make the correlation energy U too low. A formation energy has the Fermi level at the same method's conduction edge, counts N from ½N₂ and O from ½O₂ at rest, and has Kumagai and Oba's correction for a charge's images. A level (q/q′) is the Fermi level at which those charges' lowest forms tie. Unless they say otherwise, levels are counted from the same method's conduction edge in the perfect cell, with its atoms at rest, so a positive one is in the band. The valence edge is that cell's highest filled level, and a level under it means that the holes would rather be in the band. Two charges' forms may lie at different places, and what is calculated from both then includes the energy of that move. A site that has no such form, as one that traps nothing, has no value. Two sites that lead to one form count once. The methods share their sites, so they can agree on a difference that is only the sites' scatter. At 30 sites of ten such defects in three compositions, r²SCAN's search was repeated with up to twice the starts and other random shakes. Of their 55 forms, 51 kept their energy within 0.05 eV. The other four differed by 0.3 to 0.5 eV (20 to 35% of r²SCAN's mean gap), two each way, so a search can miss a lower form. In cells four times as large, relaxed again in r²SCAN at the lower cutoff and with no new search, 55 formation energies moved by 0.13 eV, and 39 levels by 0.12 (root mean squares; both about 9% of that gap). Those of charged added O, of two holes and of two trapped electrons moved by up to 0.5. At the same structures, 16 r²SCAN levels differed in VASP by 0.04 eV, and 47 formation energies by 0.08 (root mean squares; 3 and 6% of that gap). From each method's conduction edge, 27 two-electron levels of added O, and of N, F or Cl in an O's place, lay on average 0.60 eV higher in r²SCAN than in the RPA with G₀W₀'s edge, and 0.42 higher in HSE06 (20 and 14% of G₀W₀'s gap). DD-PBE0's and HISS's differed from the RPA's by 2 and 4% of it (root mean squares). No energy or level of this defect in an amorphous film was compared with a measurement, so those and their trends with composition are unchecked. In crystals, the enthalpies of making Zn₃N₂, GaN and InN from their metals' oxides and N₂, with O₂ given off, were compared with measured ones, at 298 K and with r²SCAN's harmonic modes. HSE06's were 8% too low (0.39 eV for each N; a root mean square), which misses our bar of 0.2 eV, DD-PBE0's 8%, r²SCAN's 6% and HISS's 3%. HSE06's changes between metals were off by 22% of the measured changes, within our bar of 50%. In crystalline ZnO, the (0/−1) level's depth under the conduction edge was compared with a measured optical threshold. HSE06's was 45% too shallow (0.95 eV), which misses our bar of 0.3 eV, r²SCAN's 72%, DD-PBE0's 30% and HISS's 27%, though a threshold can overstate a level's depth. There HSE06 puts most of the neutral form's hole on N, as is observed. The level's change between oxides is unchecked. HSE06's gap of amorphous InGaZnO₄ is 21% under measured ones, and DD-PBE0's and HISS's are 8 to 9% over."], "members": [{"member": "In:Ga:Zn = 1:0:0, cooled at 30 K/ps", "note": "Over 9 of 14 sites, with a standard error of about 0.25. Those that have it needn't be typical.", "r²SCAN": 2.47, "HSE06": 2.21, "DD-PBE0": 1.39, "HISS": 0.94, "HSE06, relaxed": 2.1}, {"member": "In:Ga:Zn = 3:1:0, cooled at 10 K/ps", "note": "Over 14 of 16 sites, with a standard error of about 0.22.", "r²SCAN": 1.64, "HSE06": 1.37, "DD-PBE0": 0.4, "HISS": 0.1, "HSE06, relaxed": 1.26}, {"member": "In:Ga:Zn = 2:1:0, cooled at 10 K/ps", "note": "Over 9 of 16 sites, with a standard error of about 0.23. Those that have it needn't be typical.", "r²SCAN": 1.42, "HSE06": 1.11, "DD-PBE0": 0.08, "HISS": -0.18, "HSE06, relaxed": 0.99}, {"member": "In:Ga:Zn = 1:1:0, cooled at 10 K/ps", "note": "Over 13 of 16 sites, with a standard error of about 0.28.", "r²SCAN": 0.66, "HSE06": 0.23, "DD-PBE0": -0.99, "HISS": -1.07, "HSE06, relaxed": 0.11}, {"member": "In:Ga:Zn = 1:2:0, cooled at 10 K/ps", "note": "Over 15 of 16 sites, with a standard error of about 0.25.", "r²SCAN": -0.06, "HSE06": -0.51, "DD-PBE0": -1.84, "HISS": -1.8, "HSE06, relaxed": -0.6}, {"member": "In:Ga:Zn = 1:5:0, cooled at 10 K/ps", "note": "Over 12 of 16 sites, with a standard error of about 0.35. Those that have it needn't be typical.", "r²SCAN": -0.78, "HSE06": -1.32, "DD-PBE0": -2.85, "HISS": -2.67, "HSE06, relaxed": -1.41}, {"member": "In:Ga:Zn = 0:1:0, cooled at 10 K/ps", "note": "Over 13 of 16 sites, with a standard error of about 0.22.", "r²SCAN": -1.79, "HSE06": -2.39, "DD-PBE0": -4.05, "HISS": -3.77, "HSE06, relaxed": -2.48}], "agreement": {"margin": 0.5, "all methods": {"on_each_member's_sign": {"agree": 3, "disagree": 1, "too_close_to_tell": 3}, "on_each_pair's_order": {"agree": 20, "disagree": 0, "too_close_to_tell": 1}}, "HSE06 against r²SCAN": {"on_each_member's_sign": {"agree": 5, "disagree": 0, "too_close_to_tell": 2}, "on_each_pair's_order": {"agree": 20, "disagree": 0, "too_close_to_tell": 1}, "mean_difference": -0.409, "mean_absolute_difference_as_percent_of_the_mean_size": 32.4, "mean_absolute_difference_in_changes_between_members_as_percent_of_their_mean_size": 8.9}, "DD-PBE0 against r²SCAN": {"on_each_member's_sign": {"agree": 3, "disagree": 1, "too_close_to_tell": 3}, "on_each_pair's_order": {"agree": 20, "disagree": 0, "too_close_to_tell": 1}, "mean_difference": -1.63, "mean_absolute_difference_as_percent_of_the_mean_size": 129.5, "mean_absolute_difference_in_changes_between_members_as_percent_of_their_mean_size": 29.5}, "HISS against r²SCAN": {"on_each_member's_sign": {"agree": 3, "disagree": 1, "too_close_to_tell": 3}, "on_each_pair's_order": {"agree": 20, "disagree": 0, "too_close_to_tell": 1}, "mean_difference": -1.72, "mean_absolute_difference_as_percent_of_the_mean_size": 136.2, "mean_absolute_difference_in_changes_between_members_as_percent_of_their_mean_size": 11.5}, "HSE06, relaxed against r²SCAN": {"on_each_member's_sign": {"agree": 5, "disagree": 0, "too_close_to_tell": 2}, "on_each_pair's_order": {"agree": 20, "disagree": 0, "too_close_to_tell": 1}, "mean_difference": -0.513, "mean_absolute_difference_as_percent_of_the_mean_size": 40.7, "mean_absolute_difference_in_changes_between_members_as_percent_of_their_mean_size": 8.3}}}]}